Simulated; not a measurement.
{"formula": "LaMgSi3", "space_group": "Cmcm", "property": "electric field gradients and quadrupole couplings", "method": {"name": "r²SCAN", "program": "dft", "known_error": "In our tests on 74 crystals, 83 quadrupole couplings of various elements lay typically 10% from the measured ones, and within 25% four times in five, though small ones can be far off."}, "notes": ["The gradients are for atoms at rest. Vzz is the tensor's principal value of largest size. A coupling is the size of eQVzz/h, for the isotope's tabulated quadrupole moment Q (Stone, IAEA, INDC(NDS)-0833, 2021). A site's number counts its element's sites in the structure's order."], "caution": "Some of these results are doubtful; see the notes after them.", "values": {"sites": {"La": {"Vzz_1e21_V_per_m2": 4.09, "asymmetry": 0.75, "Vzz_axis": "along b", "isotope": "139La", "quadrupole_coupling_size_MHz": 20.3, "highest_NQR_line_MHz": 4.1}, "Mg": {"Vzz_1e21_V_per_m2": -0.94, "asymmetry": 0.34, "isotope": "25Mg", "quadrupole_coupling_size_MHz": 4.54, "highest_NQR_line_MHz": 1.33}, "Si1": {"Vzz_1e21_V_per_m2": -2.73, "asymmetry": 0.59}, "Si2": {"Vzz_1e21_V_per_m2": -3.36, "asymmetry": 0.56}, "Si3": {"Vzz_1e21_V_per_m2": 1.95, "asymmetry": 0.29}}}, "structure": {"cell": {"a": 4.367, "b": 23.943, "c": 3.94}, "sites": [["La", "4c", 0, 0.0761, 0.25], ["Mg", "4c", 0, 0.7961, 0.25], ["Si", "4c", 0, 0.3728, 0.25], ["Si", "4c", 0, 0.4739, 0.25], ["Si", "4c", 0, 0.6844, 0.25]], "relaxed_in": "r²SCAN", "starting_structure": "a calculated one from the Alexandria database"}, "ground_state": {"method": "r²SCAN", "program": "dft", "energy_above_hull_meV_per_atom": 101, "magnetic_order": "none"}, "notes_on_the_results": {"notes": ["At Mg, Si1, Si2 and Si3, a coarser mesh of k-points may change the gradient by up to a quarter, or by 0.04 × 10²¹ V/m² where it is small."]}, "run_times": {"this_property": ["r²SCAN single point with electric field gradients, 2 runs (10 atoms): 12 s (900 k-points) and 20 s (1,920 k-points) on 16 vCPUs (AMD EPYC)."]}}